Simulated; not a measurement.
{"material": "amorphous Sb₃₂Ge₇Se₆₁", "nominal_atomic_percent": {"Ge": 7.0, "Sb": 32.0, "Se": 61.0}, "how_its_cells_were_made": "A learned potential (a NEP) cooled 6 melts of about 100 atoms (starting temperature 1200 K) at 0.7 K/ps, under 0.3 GPa, and another, PET-MAD, annealed them. VASP, in r²SCAN+rVV10 without spin, then relaxed each glass's atoms and volume at 0 K. The melts were cooled under a load, which was chosen to bring six trial glasses near their measured densities. So fast a quench leaves more disorder than a real glass has, and the composition may really crystallise or unmix.", "cell": "Number 3 of 6. One cell's values scatter about the glass's.", "atoms_in_the_cell": {"Ge": 7, "Sb": 32, "Se": 61}, "structure": {"method": "A learned potential's quench, last relaxed in r²SCAN+rVV10 by our DFT code.", "cubic_cell_side_angstrom": 14.488, "positions_angstrom": {"Ge": [[9.43, 10.03, 5.73], [0.73, 14.32, 1.85], [5.74, 0.26, 12.9], [8.89, 0.91, 3.93], [5.31, 6.7, 5.15], [6.11, 10.72, 6.32], [13.57, 0.55, 12.92]], "Sb": [[3.55, 3.74, 1.58], [8.87, 10.52, 9.26], [3.18, 1.03, 10.71], [5.71, 3.74, 13.14], [0.92, 3.78, 6.14], [9.7, 3.24, 7.88], [6.68, 0.82, 6.5], [11.12, 1.24, 1.08], [12.52, 5.85, 7.81], [10.67, 4.77, 13.99], [1.38, 7.62, 6.3], [8.65, 14.08, 10.75], [6.92, 8.38, 13.51], [2.93, 9.52, 14.08], [4.82, 11.9, 10.26], [10.92, 8.03, 12.74], [0.23, 4.99, 14.1], [7.52, 4.62, 2.49], [3.94, 4.88, 8.27], [13.5, 9.91, 1.09], [1.58, 11.54, 7.92], [3.99, 13.16, 1.32], [12.82, 10.48, 4.76], [12.55, 1.27, 4.91], [12.38, 12.44, 9.67], [1.19, 14.39, 5.42], [4.15, 8.21, 10.52], [14.48, 8.17, 11.79], [9.86, 9.15, 2.1], [14.06, 1.12, 9.53], [5.57, 9.76, 2.41], [8.31, 6.4, 9.95]], "Se": [[9.3, 6.11, 1.36], [9.31, 2.6, 14.21], [6.62, 1.59, 3.95], [13.39, 2.55, 11.68], [9.74, 4.21, 10.3], [11.67, 13.92, 13.7], [3.54, 13.77, 8.84], [10.18, 11.99, 11.24], [7.47, 6.63, 4.15], [5.77, 1.7, 10.95], [11.56, 0.36, 9.26], [13.71, 6.31, 5.53], [10.18, 5.54, 6.72], [2.57, 0.64, 3.12], [2.74, 10.47, 11.16], [10.71, 11.22, 7.5], [3.16, 3.56, 13.41], [3.36, 8.55, 2.0], [1.71, 6.42, 8.61], [11.47, 11.22, 2.25], [14.26, 2.92, 3.95], [5.55, 5.46, 0.93], [13.14, 13.94, 2.99], [5.59, 6.65, 7.51], [2.36, 1.69, 6.9], [7.37, 13.01, 8.79], [3.93, 7.37, 12.99], [9.12, 9.92, 13.95], [0.6, 1.38, 0.06], [8.06, 6.2, 12.55], [10.52, 2.68, 3.9], [0.17, 9.35, 3.43], [8.41, 11.19, 4.05], [6.58, 9.26, 11.07], [1.49, 12.21, 1.12], [5.06, 5.31, 10.53], [7.15, 3.21, 7.48], [7.37, 13.07, 12.8], [12.67, 4.29, 1.07], [9.35, 14.07, 2.04], [9.03, 14.34, 6.05], [7.8, 8.94, 7.07], [10.32, 8.2, 10.02], [4.69, 9.07, 4.96], [4.49, 10.25, 8.21], [12.66, 9.98, 12.33], [3.76, 5.12, 4.54], [11.98, 7.82, 1.11], [3.54, 13.82, 12.63], [1.48, 5.18, 1.96], [14.06, 13.21, 7.51], [14.29, 9.52, 7.19], [0.59, 7.63, 14.3], [13.22, 3.25, 7.62], [5.08, 11.07, 14.31], [12.92, 6.16, 11.7], [6.05, 1.6, 0.31], [2.58, 12.23, 5.61], [5.09, 12.16, 3.37], [0.09, 13.51, 11.34], [11.05, 8.49, 4.92]]}}, "density": {"method": "The volume that VASP's r²SCAN+rVV10 gave after the learned potential's quench.", "known_error": "It was about 4% under the measured density in 32 chalcogenide glasses and films.", "g_per_cm3": 5.04}, "thermal_conductivity": {"method": "Calculated by the harmonic theory of Allen and Feldman, in r²SCAN+rVV10 without spin, by our plane-wave PAW DFT code. That relaxed the cell's atoms again at its volume, to 0.003 eV/Å, and found its force constants by perturbation theory, at 300 eV and Γ. They were interpolated to 4×4×4 wavevectors, with the long-ranged forces of the Born charges. A mode's diffusivity sums its couplings to the others by the heat flux, and we gave that sum's delta function a Gaussian's standard deviation of 0.35 meV, which is four spacings of the lower half of the modes. The modes have Bose–Einstein statistics, and the structure is frozen at every temperature. Anharmonicity, the long free paths of sound waves, any electrons' heat and a film's interfaces are left out.", "known_error": "It usually reads low, and it failed its check on changes. For about 35 chalcogenide glasses and films at room temperature, it gave a median of about 0.75 of the measured value, and 0.6 to 1.15 for eight in ten. Most bulk selenides read about 0.7, as did Ge₂Sb₂Te₅, the best-measured film, while one laboratory's films and two Te-rich glasses mostly read high. It followed the changes among bulk Ge–Ga–Se glasses, but among like tellurides it did worse than assuming none. Other temperatures are unchecked, and many such glasses soften or crystallise below 600 K.", "at_300_k_w_per_m_k": 0.178, "along_x_y_and_z_at_300_k_w_per_m_k": [0.177, 0.151, 0.206], "by_temperature_w_per_m_k": {"100 K": 0.158, "150 K": 0.17, "200 K": 0.174, "250 K": 0.177, "300 K": 0.178, "400 K": 0.179, "500 K": 0.18, "600 K": 0.18}}, "dielectric_response": {"method": "Perturbation theory in r²SCAN+rVV10 by our DFT code, on one shifted k-point, with the ions' part from the harmonic modes at Γ. One soft mode can dominate that part in a cell.", "known_error": "These weren't checked against measurements, and defect levels in a quenched cell's gap can inflate them. In 99 chalcogenide cells the electronic constant was a median 6% above that of a method in VASP, and the static one 9%. In this cell, the program warned that the k-points may be too few for this response.", "electronic_dielectric_constant": 10.3, "static_dielectric_constant": 34.9, "mean_born_charges_e": {"Ge": 2.6, "Sb": 3.3, "Se": -2.03}}, "run_times": ["r²SCAN+rVV10 relaxation, perturbation theory with a field and Allen–Feldman sums in our DFT code (100 atoms): 1,079 s on 16 vCPUs (AMD EPYC)."]}